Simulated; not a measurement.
{"formula": "CaYV2O6", "space_group": "Pc", "property": "Bader charges", "method": {"name": "r²SCAN+U (U = 1 eV on V), with Bader's analysis of the density", "program": "our DFT code", "known_error": "In our tests on over 100 crystals, our DFT code's and VASP's mean charges of an element differed by 0.01 e in the median, and by about 0.3 e at most, in perchlorates, where our DFT code's match a calculation with all the electrons."}, "notes": ["Sites are numbered by element in the order of the structure's list, and are given only where an element's atoms differ by 0.05 e or more.", "A Bader charge is not an oxidation state: in a salt it's usually smaller, and in an alloy it also counts how the atoms share the space.", "Our own script averages the atoms' charges, and gives any maximum of the density on a bond between two like atoms of a non-metal or metalloid to those atoms.", "The remaining notes are on the crystal's structure and ground state.", "In our tests on oxides, the gap in r²SCAN with a U missed measured ones by 0.5 eV on average, and was about as often too wide as too narrow.", "r²SCAN+U can choose the wrong magnetic order, or give one to a crystal that really has none."], "values": {"mean_charges_e": {"Ca": 1.59, "Y": 2.24, "V": 2.07, "O": -1.33}, "charges_of_unlike_sites_e": {"V1": 2.17, "V2": 1.97}, "mean_basin_volumes_Å3": {"Ca": 11.0, "Y": 12.1, "V": 7.2, "O": 12.1}}, "structure": {"cell": {"a": 5.266, "b": 5.505, "c": 9.222, "beta": 124.51}, "sites": [["Ca", "2a", 0, 0.1959, 0], ["Y", "2a", 0.4748, 0.3154, 0.4988], ["V", "2a", 0.2383, 0.2458, 0.7497], ["V", "2a", 0.7383, 0.2465, 0.2491], ["O", "2a", 0.0943, 0.0535, 0.3006], ["O", "2a", 0.3959, 0.4566, 0.202], ["O", "2a", 0.4809, 0.0632, 0.7007], ["O", "2a", 0.573, 0.2805, 0.999], ["O", "2a", 0.8857, 0.2219, 0.4989], ["O", "2a", 0.9972, 0.4462, 0.7916]], "relaxed_in": "r²SCAN+U (U = 1 eV on V)", "starting_structure": "a guess, made by putting other elements into another crystal's structure, and relaxing or resizing it with learned potentials"}, "ground_state": {"method": "r²SCAN+U", "program": "our DFT code", "energy_above_hull_meV_per_atom": 6, "magnetic_order": "antiferromagnetic"}, "notes_on_the_results": {"notes": ["The remaining notes are on the crystal's structure and ground state.", "The crystal's structure is within 0.1 Å of space group Pmn2_1.", "The crystal lies 6 meV per atom above another structure of this formula, one built by analogy with a form of CaNdMn₂O₆, in space group P2_1."]}, "run_times": {"this_property": ["Our DFT code, r²SCAN+U single point with Bader charges (20 atoms, 200 k-points, spin-polarised): 2.0 min on 16 vCPUs (AMD EPYC)."]}}